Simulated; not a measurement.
{"formula": "Tl3Sm2BiSe6", "space_group": "C2/m", "property": "refractive index and optical absorption", "method": {"name": "r²SCAN+rVV10 by independent particles, moved to HSE06's gap, without excitons, local fields, phonons or spin–orbit coupling", "program": "Our DFT code (and our DFT code for the ground state's spin–orbit coupling)", "known_error": "In our test on PbTe, whose gap spin–orbit coupling nearly closes, this method falsely made it a solar cell of 28% efficiency."}, "notes": ["Coordinates of k are in the reciprocal axes of the conventional cell.", "The remaining notes are on the crystal's structure and ground state.", "Sm is calculated as trivalent, with its 4f electrons held in the core, so their moment and levels are left out. Its PAW file is pslibrary's, regenerated with an added f projector that was set by agreement with VASP.", "Sm's empty 4f level may really lie below the conduction band, and narrow the gap.", "Without spin–orbit coupling, the gap in r²SCAN+rVV10 of a compound of Pb, Bi or Po can be far wider than the real one, as it is in PbTe and Bi₂Te₃.", "With spin–orbit coupling a gap in r²SCAN+rVV10 is usually too narrow, so it needn't be nearer the real one than the gap without."], "caution": "Some of these results are doubtful; see the notes after them.", "structure": {"cell": {"a": 7.326, "b": 12.693, "c": 8.019, "beta": 107.75}, "sites": [["Tl", "2a", 0, 0, 0], ["Tl", "4g", 0, 0.3327, 0], ["Sm", "4h", 0, 0.1666, 0.5], ["Bi", "2d", 0, 0.5, 0.5], ["Se", "4i", 0.2351, 0, 0.7134], ["Se", "8j", 0.2388, 0.332, 0.7123]], "relaxed_in": "r²SCAN+rVV10", "starting_structure": "a calculated one from the Alexandria database"}, "values": {"refractive_index_at_long_wavelengths": 3.06, "electronic_permittivity": 9.36, "refractive_index_at_589_nm": 3.63, "refractive_index_at_589_nm_by_polarisation": {"along b": 3.56, "nearly perpendicular to the bc plane": 3.61, "at 5° from c": 3.71}, "birefringence_at_long_wavelengths": 0.059, "birefringence_at_589_nm": 0.148, "abbe_number": null, "onset_of_direct_absorption_at_1_per_μm_eV": 2.21, "onset_above_band_gap_eV": 1.01, "onset_of_direct_absorption_at_10_per_μm_eV": 2.58, "direct_absorption_at_589_nm_per_μm": 0.15, "efficiency_of_an_ideal_solar_cell_0.5_μm_thick_by_direct_absorption_percent": 8.7}, "ground_state": {"method": "r²SCAN+rVV10", "program": "Our DFT code, and our DFT code for spin–orbit coupling", "energy_above_hull_meV_per_atom": 3, "magnetic_order_without_4f_moments": "none"}, "notes_on_the_results": {"notes": ["Spin–orbit coupling takes much of r²SCAN+rVV10's gap, so this spectrum, which lacks it, may be far from the real one.", "Every transition is moved up by 0.29 eV, which makes the least direct gap 2.09 eV, as in HSE06. The band gap in HSE06 is 1.19 eV, and without phonons nothing is absorbed between the two.", "The transition across r²SCAN+rVV10's least direct gap, at a point near k = (0.28, 0, 0.35), is weak: its Kane energy 2|p|²/m is 0.28 eV, as a mean over polarisations. The first transition at that point whose mean Kane energy is 1 eV or more lies 0.69 eV higher.", "Some polarisation reaches 1 per μm at 2.14 eV, and at 2.27 eV all of them do, a spread of 0.13 eV. The first polarisation lies perpendicular to the ab plane and the last along a, 89° apart.", "Up to 9 eV, the mean ε₂, smoothed by 0.1 eV, has a peak of 17 at 3.8 eV.", "Light of 589 nm lies above the direct gap, so the index there is the real part of a complex one, which we haven't tested and which can change fast with the wavelength. The mean index rises by 0.6415 from 656 to 486 nm, for an Abbe number of 4.1, which doesn't count, since the crystal absorbs at or near those wavelengths.", "The mean indices, the absorption, its onsets and the efficiency are from n and k averaged over the three principal polarisations, whose permittivities are the eigenvalues of the complex tensor. The electronic permittivity is the mean of those eigenvalues in the static limit, and so needn't be the mean index squared. At 589 nm the three polarisations have indices of 3.56, 3.61 and 3.71, and coefficients 4πk/λ of 0.02, 0.07 and 0.37 per μm. The onsets that are given for single polarisations are for linear ones, which needn't be these. Where the polarisations differ much, a real film or powder can be far from their mean, depending on its grains' size and orientation.", "Sunlight (AM1.5G) offers 40.3 mA/cm² above the band gap of 1.19 eV, of which a film 500 nm thick on a mirror, with no reflection at its front, absorbs 10.9 by direct transitions. With only the radiative loss of a perfect absorber with that gap, a film's efficiency would be 8.7%. With so indirect a gap a real film also absorbs with a phonon's help, as silicon does, and could be far more efficient.", "With Tl and Bi, spin–orbit coupling could lower the edge by anything from almost nothing to about 1.2 eV, and no value from this spectrum is corrected for that. If p, d or f levels of Tl and Bi form a band edge, spin–orbit coupling mixes them, which can brighten a weak or forbidden transition, though not one that parity forbids, and can shrink the spread between polarisations. The 4f electrons of Sm are held in the core, so every transition from or to them is missing, and the real crystal can absorb light below these onsets.", "Spin–orbit coupling, which is left out, may take much of so narrow a gap or invert it, which would make this spectrum's edge false.", "The onsets share the error of HSE06's gap. We have no test on a narrow gap among heavy atoms with 4f electrons in the core, and in our tests on 56 compounds of Tl, Pb or Bi, HSE06 without spin–orbit coupling missed the measured gap by 0.5 eV on average, and was usually too wide.", "The remaining notes are on the crystal's structure and ground state.", "The earlier builds can't add it with PAW files that hold 4f electrons in the core. The two runs' gaps are 0.53 eV with the coupling and 0.96 eV without it, and the gap that is given adds that change to the ground state's own."]}, "run_times": {"this_property": ["Our DFT code, HSE06 single point with band energies (12 atoms, 45 k-points, bands at 5 k-points): 4.4 min on 16 vCPUs (Intel Xeon).", "Our DFT code, r²SCAN+rVV10 single point with independent-particle optics (12 atoms, 48 k-points, 159 bands, k·p interpolation between the k-points): 3.1 min on 4 vCPUs (Intel Xeon).", "Our DFT code, r²SCAN+rVV10 single point with independent-particle optics (12 atoms, 48 k-points, 1 k-point for the optics, 33 empty bands): 64 s on 4 vCPUs (Intel Xeon).", "Together these used 87 vCPU-minutes."]}}